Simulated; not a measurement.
{"formula": "HfZrTa2Si2", "space_group": "I4mm", "property": "Bader charges", "method": {"name": "r²SCAN, with Bader's analysis of the density", "program": "our DFT code", "known_error": "In our tests on over 100 crystals, our DFT code's and VASP's mean charges of an element differed by 0.01 e in the median, and by about 0.3 e at most, in perchlorates, where our DFT code's match a calculation with all the electrons."}, "notes": ["A Bader charge is not an oxidation state: in a salt it's usually smaller, and in an alloy it also counts how the atoms share the space.", "Our own script averages the atoms' charges, and gives any maximum of the density on a bond between two like atoms of a non-metal or metalloid to those atoms.", "Electrons between the atoms, as in an electride, count as an atom's unless the density has a maximum there.", "The values leave out spin–orbit coupling."], "structure": {"cell": {"a": 3.832, "c": 14.652}, "sites": [["Hf", "2a", 0, 0, 0], ["Zr", "2a", 0, 0, 0.3551], ["Ta", "4b", 0, 0.5, 0.1768], ["Si", "2a", 0, 0, 0.5442], ["Si", "2a", 0, 0, 0.8102]], "relaxed_in": "r²SCAN", "starting_structure": "a calculated one from the Open Quantum Materials Database"}, "values": {"mean_charges_e": {"Hf": 1.4, "Zr": 1.41, "Ta": 0.36, "Si": -1.76}, "mean_basin_volumes_Å3": {"Hf": 15.6, "Zr": 15.2, "Ta": 16.4, "Si": 21.9}}, "ground_state": {"method": "r²SCAN", "program": "our DFT code", "energy_above_hull_meV_per_atom": 30, "magnetic_order": "none"}, "run_times": {"this_property": ["Our DFT code, r²SCAN single point with Bader charges (6 atoms, 800 k-points): 30 s on 4 vCPUs (AMD EPYC)."]}}